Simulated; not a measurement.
{"formula": "AgGaAl2", "space_group": "P4/mmm", "property": "plasma frequency and Fermi velocity", "method": {"name": "r²SCAN", "program": "The DFT code and BoltzTraP2 26.3.1", "known_error": "In our tests on 28 metals, its plasma frequencies missed the measured ones by 13% in the median and were mostly too high, most of all in the magnets Fe and FeSn, at 1.7 and 2.6 times the measured."}, "notes": ["BoltzTraP2 interpolated the bands from 693 irreducible k-points. The sums over the Fermi surface are at 300 K, without spin–orbit coupling. The plasma frequency is Drude's, unscreened. All electrons are taken to have one mean free path λ, which isn't calculated. Correlations that make electrons heavier are left out."], "caution": "The crystal's structure or ground state is in some doubt; see the notes after the results.", "structure": {"cell": {"a": 2.877, "c": 8.025}, "sites": [["Ag", "1a", 0, 0, 0], ["Ga", "1b", 0, 0, 0.5], ["Al", "2h", 0.5, 0.5, 0.2443]], "relaxed_in": "r²SCAN", "starting_structure": "a calculated one from the Alexandria database"}, "values": {"plasma_frequency_eV": 9.51, "rms_fermi_velocity_1e5_m_per_s": 13.8, "resistivity_times_mean_free_path_1e-16_ohm_m2": 7.93, "lowest_plasma_frequency_eV": 8.15, "highest_plasma_frequency_eV": 10.12, "resistivity_times_mean_free_path_along_best_axis_1e-16_ohm_m2": 7.14, "resistivity_times_mean_free_path_along_worst_axis_1e-16_ohm_m2": 10.2}, "ground_state": {"method": "r²SCAN", "program": "dft", "energy_above_hull_meV_per_atom": 77, "magnetic_order": "none"}, "notes_on_the_results": {"notes": ["The plasma frequency is 10.12 eV in the ab plane and 8.15 along c, with a root mean square of 9.51. On their own k-mesh, these sums have 0.30 states per eV and atom at the Fermi level.", "The resistivity times λ is 7.14 × 10⁻¹⁶ Ω m² in the ab plane and 10.2 along c, with a harmonic mean of 7.93.", "The remaining notes are on the crystal's structure and ground state.", "Another structure of this formula, one from Alexandria in space group R-3m, lies 31 meV per atom below the crystal."]}, "run_times": {"this_property": ["r²SCAN single point with band energies, 5 runs (4 atoms, 726 k-points): from 10 s (bands at 115 k-points) to 16 s (bands at 693 k-points) on 4 vCPUs (Intel Xeon), summing to 61 s.", "BoltzTraP2, band interpolation and Boltzmann transport, 3 runs (4 atoms, 4 bands): from 8 s (115 irreducible k-points) to 14 s (693 irreducible k-points) on 4 vCPUs (AMD EPYC), summing to 32 s.", "Together these used 6.2 vCPU-minutes."]}}